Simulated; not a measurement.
{"material": "amorphous Hf₇₈Ba₁₁Si₁₁ oxide", "family": "optical oxide films and glasses", "design": {"base": "Hf", "second": "Si", "second_percent": 11, "third": "Ba", "third_percent": 11, "fourth": null, "fourth_percent": 0}, "nominal_atomic_percent": {"Ba": 3.81, "Hf": 26.99, "O": 65.4, "Si": 3.81}, "method": "One cell of this glass, which learned potentials quenched from the melt and DFT then relaxed. One cell's values scatter about the glass's. Springs kept the hot anions from pairing. So fast a quench leaves more disorder than a real glass has, and the composition may really crystallise or unmix. VASP then calculated the cells in r²SCAN+rVV10 at one k-point, without spin. A cell counts as relaxed if no force is over 0.15 eV/Å. A learned potential proposes how the ions follow a strain or a field, and directions in which it slides are pinned. That can leave one cell's modulus a fifth too high. The moduli are Voigt's averages, an upper bound. Neighbours are counted within 1.32 times the cation's usual distance to its three nearest anions, and their means are over the cations. The mean bond length averages each kind of bond's median. The formation energy is from the elements' crystals and molecules, whose runs had their own cutoff and k-meshes, with no correction. The electrons' responses are plain r²SCAN's. The spectrum is of independent electrons on a finer mesh, with the empty bands raised by HSE06's shift. Tauc's line is fitted where α is 30,000 to 200,000 per cm, and no gap is given where it ends well below the cells' lowest transitions. The index is at 633 nm, from ε∞ in a finite field, with that spectrum's dispersion.", "check_against_measurements": {"summary": "Against measurements on dense films and bulk glasses of oxides and oxynitrides, this method's mean error, and its root-mean-square error in a change, were: density 1% low and 5% (45 cases); Young's modulus 18% low and 21% (29 cases); index 1% high and 3% (34 cases); dielectric constant κ 3% low and 37% (76 cases); Tauc gap 13% low and 23% (31 cases, and 1 with no value). Over amorphous materials of all sorts, they were 1% high and 2% for 50 bond lengths, and 1% high and 13% for 53 coordination numbers. No formation energy or thermal conductivity was compared.", "properties": {"density": {"bar": "met", "least_change_taken_as_resolved": "12%"}, "Young's modulus": {"bar": "missed, with an error in a change of 21% (23% among films), against a bar of 11% and 64% for predicting no change", "least_change_taken_as_resolved": "26%"}, "refractive index": {"bar": "missed, with an error in a change of 4.1% among films, against a bar of 3.5% and 19% for predicting no change", "least_change_taken_as_resolved": "7%"}, "dielectric constant κ": {"bar": "missed, with an error in a change of 37% (45% among films), against a bar of 15% and 90% for predicting no change", "least_change_taken_as_resolved": "57%"}, "Tauc gap": {"bar": "missed, with an error in a change of 23%, against a bar of 9% and 39% for predicting no change", "least_change_taken_as_resolved": "26%"}, "mean bond length": {"bar": "missed, with an error in a change of 2.7% among films, against a bar of 2% and 22% for predicting no change", "least_change_taken_as_resolved": "4%"}, "mean coordination number": {"bar": "missed, with an error in a change of 13% (15% among films), against a bar of 10% and 69% for predicting no change", "least_change_taken_as_resolved": "17%"}}}, "atoms_in_the_cell": {"Ba": 3, "Hf": 27, "O": 65, "Si": 4}, "density_g_per_cm3": 7.906, "mean_coordination": 5.912, "mean_bond_length_angstrom": 2.13, "formation_energy_ev_per_atom": -3.611, "static_dielectric_constant": 15.234, "refractive_index": 1.958, "tauc_gap_ev": 5.808, "electronic_dielectric_constant": 3.737, "hse06_gap_between_levels_at_gamma_ev": 5.697, "failures": ["It gave no elastic constants. They came out unstable, which this method's noise can cause."], "structure_from_the_learned_potential": {"cubic_cell_side_angstrom": 11.063, "positions_angstrom": {"Ba": [[10.134, 6.287, 1.358], [1.564, 4.406, 10.013], [1.046, 10.648, 5.168]], "Hf": [[3.474, 5.84, 2.239], [8.278, 3.875, 8.664], [9.156, 2.174, 0.61], [8.469, 1.792, 5.965], [10.707, 1.649, 8.882], [6.673, 7.009, 7.062], [2.234, 8.063, 0.131], [6.773, 4.742, 1.058], [5.164, 5.886, 9.756], [4.137, 9.975, 1.698], [8.018, 10.061, 2.302], [6.983, 4.128, 4.839], [5.669, 9.47, 4.772], [10.657, 2.879, 3.915], [3.04, 10.7, 9.498], [3.861, 6.12, 5.695], [4.382, 2.661, 11.029], [3.009, 2.123, 3.497], [1.043, 1.068, 0.844], [9.834, 9.487, 10.479], [10.125, 6.409, 7.954], [4.892, 3.622, 7.359], [0.507, 6.112, 4.694], [6.438, 8.744, 10.633], [9.252, 8.397, 4.852], [8.677, 9.845, 7.687], [6.361, 1.712, 2.774]], "O": [[6.981, 3.455, 6.995], [5.218, 6.44, 3.246], [9.577, 8.102, 8.809], [11.014, 2.502, 10.699], [6.781, 2.078, 4.741], [1.407, 2.808, 5.01], [7.782, 9.811, 9.579], [10.062, 9.575, 6.197], [9.949, 4.829, 9.214], [8.005, 0.997, 1.841], [7.324, 6.18, 4.927], [1.893, 6.189, 0.975], [4.571, 4.937, 0.652], [3.502, 1.127, 5.173], [10.612, 2.245, 2.068], [7.246, 8.35, 3.615], [6.768, 4.56, 9.897], [4.097, 9.644, 3.67], [6.274, 6.788, 0.173], [2.506, 6.341, 4.228], [10.09, 1.244, 4.981], [0.043, 4.791, 3.384], [5.202, 7.601, 5.681], [10.207, 0.095, 0.487], [8.635, 4.058, 0.873], [10.173, 10.792, 8.755], [4.374, 0.933, 10.177], [8.703, 2.14, 9.726], [2.335, 10.304, 0.661], [6.184, 2.66, 0.817], [1.401, 0.699, 9.819], [4.374, 9.271, 10.55], [8.464, 8.762, 0.755], [2.551, 2.474, 0.75], [2.94, 4.255, 6.723], [10.643, 7.504, 3.633], [0.436, 4.819, 6.36], [4.238, 3.853, 9.341], [3.51, 8.013, 1.686], [5.101, 5.715, 7.63], [2.887, 10.908, 7.464], [7.777, 0.322, 6.987], [7.624, 8.623, 6.317], [5.181, 10.455, 6.342], [7.692, 6.096, 2.336], [9.524, 2.637, 7.446], [1.598, 0.933, 2.882], [1.122, 2.601, 7.755], [4.455, 1.134, 2.368], [5.051, 4.45, 5.417], [4.694, 1.72, 7.432], [3.248, 6.73, 9.65], [2.081, 8.843, 9.136], [0.254, 8.363, 0.166], [6.448, 3.822, 2.942], [6.093, 7.652, 8.854], [6.667, 10.851, 3.671], [8.941, 3.596, 4.725], [6.1, 9.812, 1.312], [0.941, 6.558, 8.661], [9.493, 9.865, 3.533], [10.179, 6.92, 6.016], [2.734, 7.28, 6.913], [8.141, 5.781, 7.619], [3.268, 4.012, 3.003]], "Si": [[4.073, 0.524, 6.581], [6.787, 6.771, 3.469], [1.458, 3.567, 6.501], [2.295, 7.389, 8.437]]}}, "structure_relaxed_by_dft": {"cubic_cell_side_angstrom": 11.027, "positions_angstrom": {"Ba": [[10.14, 6.263, 1.334], [1.554, 4.382, 9.972], [1.063, 10.499, 5.064]], "Hf": [[3.464, 5.853, 2.231], [8.25, 3.851, 8.64], [9.097, 2.187, 0.601], [8.448, 1.772, 5.95], [10.659, 1.623, 8.854], [6.641, 6.98, 7.04], [2.235, 8.05, 0.134], [6.757, 4.751, 1.069], [5.14, 5.861, 9.737], [4.123, 9.984, 1.671], [8.007, 10.045, 2.281], [6.985, 4.123, 4.845], [5.646, 9.432, 4.75], [10.639, 2.835, 3.909], [3.009, 10.686, 9.464], [3.844, 6.071, 5.683], [4.364, 2.653, 0.031], [2.987, 2.134, 3.48], [1.004, 1.075, 0.856], [9.79, 9.445, 10.424], [10.087, 6.359, 7.898], [4.887, 3.594, 7.363], [0.515, 6.087, 4.67], [6.426, 8.715, 10.613], [9.212, 8.352, 4.816], [8.639, 9.796, 7.649], [6.339, 1.711, 2.78]], "O": [[6.964, 3.419, 6.983], [5.238, 6.41, 3.181], [9.532, 8.053, 8.761], [10.956, 2.499, 10.665], [6.762, 2.077, 4.738], [1.417, 2.83, 5.002], [7.748, 9.778, 9.536], [10.027, 9.516, 6.169], [9.927, 4.797, 9.18], [8.001, 1.023, 1.882], [7.33, 6.178, 4.899], [1.892, 6.172, 0.958], [4.561, 4.905, 0.653], [3.515, 1.133, 5.139], [10.558, 2.241, 2.048], [7.23, 8.341, 3.58], [6.742, 4.556, 9.863], [4.072, 9.648, 3.65], [6.234, 6.77, 0.212], [2.511, 6.323, 4.196], [10.085, 1.214, 4.988], [0.031, 4.762, 3.371], [5.189, 7.548, 5.632], [10.136, 0.092, 0.477], [8.618, 4.082, 0.828], [10.139, 10.729, 8.715], [4.345, 0.921, 10.202], [8.659, 2.105, 9.681], [2.306, 10.284, 0.673], [6.197, 2.655, 0.828], [1.372, 0.708, 9.798], [4.325, 9.225, 10.541], [8.407, 8.72, 0.737], [2.509, 2.48, 0.788], [2.94, 4.24, 6.734], [10.679, 7.517, 3.618], [0.441, 4.831, 6.372], [4.229, 3.818, 9.336], [3.501, 8.001, 1.701], [5.075, 5.698, 7.613], [2.839, 10.887, 7.43], [7.732, 0.314, 6.968], [7.571, 8.601, 6.275], [5.135, 10.384, 6.337], [7.729, 6.092, 2.32], [9.498, 2.632, 7.422], [1.54, 0.954, 2.901], [1.115, 2.592, 7.748], [4.428, 1.152, 2.324], [5.052, 4.427, 5.418], [4.677, 1.693, 7.433], [3.236, 6.711, 9.607], [2.075, 8.832, 9.1], [0.255, 8.352, 0.153], [6.469, 3.821, 2.945], [6.094, 7.613, 8.846], [6.648, 10.82, 3.664], [8.939, 3.569, 4.72], [6.088, 9.846, 1.286], [0.919, 6.551, 8.652], [9.482, 9.832, 3.506], [10.117, 6.877, 5.96], [2.708, 7.253, 6.88], [8.111, 5.733, 7.558], [3.301, 4.018, 3.009]], "Si": [[4.046, 0.516, 6.557], [6.795, 6.758, 3.434], [1.455, 3.562, 6.502], [2.272, 7.374, 8.407]]}}, "run_times": ["melt and quench on the learned potential PET-MAD-S 1.6 (with VASP's single points, to correct its pressure), 6 runs (98 to 101 atoms): 4,189 to 13,715 s each on 4 vCPUs (AMD EPYC, Intel Xeon).", "r²SCAN+rVV10 relaxation in VASP, 6 runs (98 to 101 atoms): 394 to 1,651 s each on 16 vCPUs (AMD EPYC, Intel Xeon).", "r²SCAN response to a field in VASP, 4 runs (98 to 101 atoms): 1,567 to 3,409 s each on 16 vCPUs (AMD EPYC, Intel Xeon).", "r²SCAN+rVV10 force constants in VASP, 4 runs (98 to 101 atoms): 554 to 2,447 s each on 16 vCPUs (AMD EPYC, Intel Xeon).", "r²SCAN+rVV10 elastic constants in VASP, 5 runs (98 to 101 atoms): 842 to 4,617 s each on 16 vCPUs (AMD EPYC, Intel Xeon).", "HSE06 levels in VASP, 4 runs (98 to 101 atoms): 386 to 442 s each on 16 vCPUs (AMD EPYC).", "r²SCAN optical spectrum in VASP, 4 runs (98 to 101 atoms): 691 to 873 s each on 16 vCPUs (AMD EPYC).", "r²SCAN+rVV10 elastic constants in VASP, with no result: 931 s on 16 vCPUs (AMD EPYC)."]}